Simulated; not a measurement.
{"formula": "La2Ir4AuSn3", "space_group": "P-4m2", "property": "Mössbauer parameters", "of": {"nucleus": "197Au"}, "method": {"name": "r²SCAN", "program": "dft", "known_error": "Those of linear gold(I) were 11 to 38% too small, and those of square-planar gold(III) up to 1.9 mm/s off, most of all where the measured one is near zero."}, "notes": ["Spin–orbit coupling is left out, which can move the gradients at and beside Ir, Au and Sn. In our tests it moved some heavy elements' by next to nothing, and Bi's in Bi₂Se₃ by over half.", "The line was fitted to shifts from −1.47 to +2.45 mm/s, so one outside that range may be further off."], "values": {"sites": {"Au": {"isomer_shift_mm_per_s": null, "quadrupole_splitting_mm_per_s": -0.25, "Vzz_1e21_V_per_m2": -2.32, "asymmetry": 0, "Vzz_axis": "along c"}}}, "structure": {"cell": {"a": 4.379, "c": 11.249}, "sites": [["La", "2g", 0, 0.5, 0.2558], ["Ir", "1a", 0, 0, 0], ["Ir", "1b", 0.5, 0.5, 0], ["Ir", "2g", 0, 0.5, 0.6425], ["Au", "1c", 0.5, 0.5, 0.5], ["Sn", "1d", 0, 0, 0.5], ["Sn", "2g", 0, 0.5, 0.8724]], "relaxed_in": "r²SCAN", "starting_structure": "a calculated one from the Alexandria database"}, "ground_state": {"method": "r²SCAN", "program": "dft", "energy_above_hull_meV_per_atom": 77, "magnetic_order": "none"}, "notes_on_the_results": {"notes": ["The parameters are for atoms at rest. Velocities are for the γ ray of 77.3 keV. The splitting has the sign of eQVzz, for the ground level's tabulated quadrupole moment Q of +547 mb (Stone, IAEA, INDC(NDS)-0833, 2021).", "At Au the isomer shift comes out as +2.62 mm/s.", "By Löwdin's projections in the DFT code, Au's d orbitals hold 9.62 electrons, and dxy + dx²−y² − (dxz + dyz)/2 − dz² is −0.03, with z along the axis of Vzz. These counts move charge from anions to cations, so they compare only between sites with like neighbours, and to about 0.03 electron. A positive imbalance makes Vzz more positive, but uneven p orbitals, which aren't counted, often outweigh it.", "The isomer shift is against a source in Pt, from the density at the nucleus by a straight line that is fitted to the measured shifts of 12 sites. It misses those by nearly a fifth of their range, so the shift isn't given as a value."]}, "run_times": {"this_property": ["r²SCAN single point with electric field gradients (10 atoms, 1,690 k-points): 3.9 min on 4 vCPUs (Intel Xeon).", "r²SCAN single point with electric field gradients on a coarser k-mesh as a check (10 atoms, 864 k-points): 79 s on 4 vCPUs (Intel Xeon).", "r²SCAN single point (10 atoms, 384 k-points): 65 s on 4 vCPUs (Intel Xeon).", "Together these used 25 vCPU-minutes."]}}